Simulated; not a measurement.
{"formula": "Mo0.967Si0.033Te2", "space_group": "P6_3/mmc", "property": "random alloy", "of": {"alloy": "Mo1-xSixTe2", "x": 0.033}, "method": {"name": "r²SCAN+rVV10 on a special quasirandom cell of 90 atoms, at 0 K and without the entropy of mixing", "program": "The DFT code, and icet 4.0 for the arrangement", "known_error": "We have no test on such alloys, and in our tests on eight alloys of two metals, the mixing energy missed the measured or fitted one by 17 meV per atom on average, and by 48 in Cu–Au."}, "notes": ["In our tests two codes' mixing energies differed by up to 1.3 meV per atom, which here would be 0.12 eV in the interaction parameter.", "Neither end member was found to have moments, and the cell was calculated without spin.", "The cell holds a single Si atom, so it shows an isolated impurity and no clusters.", "The distances are means over each shared site's 6 nearest atoms.", "The formation energy is relative to bcc Mo, diamond Si and trigonal Te."], "values": {"mixing_energy_meV_per_atom": 17.3, "interaction_parameter_eV_per_shared_site": 1.606, "formation_energy_eV_per_atom": -0.269, "density_g_per_cm3": 7.5, "volume_Å3_per_atom": 25.76, "volume_above_vegards_law_percent": 0.2, "mean_nearest_neighbour_distances_Å": {"Mo–Te": 2.72, "Si–Te": 2.73}}, "structure": {"cell": {"a": 3.554, "c": 14.126}, "sites": [[{"Mo": 0.967, "Si": 0.033}, "2c", "1/3", "2/3", 0.25], ["Te", "4f", "1/3", "2/3", 0.6234]], "relaxed_in": "r²SCAN+rVV10", "starting_structure": "one between the relaxed MoTe2 and SiTe2, both begun in the structure of MoTe2, which is a measured one from the Crystallography Open Database"}, "ground_state": {"method": "r²SCAN+rVV10", "program": "dft", "energy_above_hull_meV_per_atom": 30}, "notes_on_the_results": {"notes": ["The cell has no gap in r²SCAN+rVV10, so HSE06 wasn't run.", "SiTe2 keeps this space group, but differs much from MoTe2 in its atoms' places or its cell's shape, and the mixing energy and Vegard's law are taken from that form.", "By a learned potential, SiTe2 would distort in this structure and gain 281 meV per atom. Its energy and volume leave that out, while the alloy's cell was free to distort, so the mixing energy may be too low, and the departure from Vegard's law may be the distortion's.", "Among measured and predicted phases the hull is of MoTe2 (P6_3/mmc), Te and MoSi2 (I4/mmm), and lies 13 meV per atom below those end members.", "The mixing energy takes the end members on the cell's own k-points, and would be 17.3 meV per atom with them on their usual meshes. In our tests on small cells of metals, the k-points left errors of up to 4 meV per atom in the mixing energy.", "The structure is the supercell's average, in MoTe2's symmetry, and the atoms lie up to 0.19 Å from its sites. A learned potential took the relaxation's first steps, and DFT finished it."]}, "run_times": {"this_property": ["r²SCAN+rVV10 single point, 4 runs (6 atoms): from 2 s (98 k-points) to 15 s (120 k-points) on 4 vCPUs, summing to 31 s.", "r²SCAN+rVV10 relaxation, 3 runs (6 atoms): from 7 s (128 k-points, 3 steps) to 9 s (98 k-points, 7 steps) on 4 vCPUs, summing to 23 s.", "r²SCAN+rVV10 single point with band energies, 2 runs (6 atoms, 243 k-points): 5 s (bands at 14 k-points) and 13 s (bands at 91 k-points) on 4 vCPUs (Intel Xeon 6975P-C).", "r²SCAN+rVV10+SOC single point with band energies (6 atoms, 98 k-points, bands at 8 k-points): 23 s on 4 vCPUs (Intel Xeon Platinum 8488C).", "The learned potential PET-MAD, first guess at the structure, which DFT may not use (6 atoms): 10 s on 4 vCPUs (Intel Xeon).", "r²SCAN+rVV10 single point, 7 runs (6 atoms): from 8 s (243 k-points, light settings) to 82 s (720 k-points) on 4 vCPUs (Intel Xeon), summing to 3.5 min.", "r²SCAN+rVV10 single point (90 atoms, 48 k-points): 6.9 min on 16 vCPUs (Intel Xeon).", "r²SCAN+rVV10 relaxation, 3 runs (6 atoms): from 12 s (147 k-points, 4 steps) to 29 s (243 k-points, 12 steps) on 4 vCPUs (Intel Xeon), summing to 63 s.", "r²SCAN+rVV10 relaxation, 2 runs: 13 s (6 atoms, 676 k-points, 7 steps) and 4.2 min (90 atoms, 2×2×2 k-mesh, 8 steps) on 16 vCPUs (Intel Xeon).", "r²SCAN+rVV10 single point with band energies, 2 runs: 6 s (6 atoms, 400 k-points, bands at 152 k-points) and 21 min (90 atoms, 3×3×3 k-mesh, bands at 79 k-points) on 16 vCPUs (Intel Xeon).", "r²SCAN+rVV10 single point with band energies (6 atoms, 15 k-points, bands at 7 k-points): 10 s on 4 vCPUs (Intel Xeon).", "The learned potential PET-MAD, relaxations of the shaken end members, with the choice of their supercell (90 atoms): 77 s on 4 vCPUs (Intel Xeon).", "HSE06 single point with band energies, 3 runs (6 atoms, bands at 7 k-points): from 30 s (128 k-points) to 37 s (15 k-points) on 16 vCPUs (Intel Xeon), summing to 97 s.", "icet and the learned potential PET-MAD, search for a special quasirandom structure, and its relaxation to start DFT from (90 atoms): 21 s on 4 vCPUs (Intel Xeon).", "r²SCAN+rVV10+SOC single point with band energies (6 atoms, 15 k-points, bands at 7 k-points): 23 s on 4 vCPUs (Intel Xeon).", "Together these used 9.5 vCPU-hours.", "Of these, the runs added for a random alloy's supercell (methods run: r²SCAN+rVV10, a learned potential, HSE06, r²SCAN+rVV10+SOC) used 9.5 vCPU-hours.", "A calculation may also rest on runs that weren't added for it.", "Its runs, timed or not, include those on its pure end members."]}}